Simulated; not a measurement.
{"formula": "Fe3NiSi", "space_group": "P2_13", "property": "band gap", "method": {"name": "HSE06, without phonons or spin–orbit coupling", "program": "dft", "known_error": "In our tests HSE06 closed several narrow gaps, of up to 0.3 eV, and an optical one of 0.75 eV. A zero can also be false where the real crystal has a lower symmetry."}, "notes": ["The remaining notes are on the crystal's structure and ground state.", "r²SCAN puts the magnetic metals Cr, Fe and Co too low in energy beside many of their compounds, so one that has been made can seem unstable, most of all where that element is among its competing phases.", "r²SCAN can give a metal moments that are too large, or that the real one lacks, and can choose the wrong order."], "structure": {"cell": {"a": 6.138}, "sites": [["Fe", "12b", 0.0433, 0.1277, 0.7962], ["Ni", "4a", 0.5658, 0.5658, 0.5658], ["Si", "4a", 0.1838, 0.1838, 0.1838]], "relaxed_in": "r²SCAN", "starting_structure": "a calculated one from the Materials Project"}, "values": {"band_gap_eV": 0.0}, "ground_state": {"method": "r²SCAN", "program": "dft", "energy_above_hull_meV_per_atom": 4, "band_gap_eV": 0.0, "magnetic_order": "ferromagnetic"}, "notes_on_the_results": {"notes": ["Neither spin has a gap at the Fermi level in HSE06."]}, "run_times": {"this_property": ["HSE06 single point with band energies (20 atoms, 54 k-points, bands at 9 k-points, spin-polarised): 2.7 min on 16 vCPUs (AMD EPYC).", "HSE06 single point (20 atoms, 54 k-points, spin-polarised): 93 s on 16 vCPUs (AMD EPYC).", "Together these used 68 vCPU-minutes."]}}